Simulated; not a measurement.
{"formula": "C30H34N8O8", "space_group": "P-1", "property": "Bader charges", "method": {"name": "r²SCAN+rVV10, with Bader's analysis of the density", "program": "our DFT code", "known_error": "In our tests on over 100 crystals, our DFT code's and VASP's mean charges of an element differed by 0.01 e in the median, and by about 0.3 e at most, in perchlorates, where our DFT code's match a calculation with all the electrons."}, "notes": ["Sites are numbered by element in the order of the structure's list, and are given only where an element's atoms differ by 0.05 e or more.", "A Bader charge is not an oxidation state: in a salt it's usually smaller, and in an alloy it also counts how the atoms share the space.", "Our own script averages the atoms' charges, and gives any maximum of the density on a bond between two like atoms of a non-metal or metalloid to those atoms.", "The remaining notes are on the crystal's structure and ground state.", "In a crystal of molecules, the gap in r²SCAN+rVV10 was typically 35 to 45% narrower than by G₀W₀ in our tests."], "structure": {"cell": {"a": 6.533, "b": 7.796, "c": 15.21, "alpha": 96.65, "beta": 102.5, "gamma": 105.06}, "sites": [["C", "2i", 0.0028, 0.0472, 0.0471], ["C", "2i", 0.124, 0.5684, 0.1149], ["C", "2i", 0.2149, 0.9189, 0.9517], ["C", "2i", 0.22, 0.8225, 0.8611], ["C", "2i", 0.2244, 0.4337, 0.6584], ["C", "2i", 0.2435, 0.9237, 0.3077], ["C", "2i", 0.2577, 0.3216, 0.5886], ["C", "2i", 0.28, 0.8072, 0.2343], ["C", "2i", 0.3259, 0.5707, 0.0984], ["C", "2i", 0.3644, 0.5026, 0.3664], ["C", "2i", 0.4118, 0.3991, 0.2978], ["C", "2i", 0.4704, 0.7548, 0.4964], ["C", "2i", 0.468, 0.3543, 0.5754], ["C", "2i", 0.487, 0.2994, 0.8465], ["C", "2i", 0.49, 0.8208, 0.2225], ["H", "2i", -0.0253, 0.4687, 0.0734], ["H", "2i", 0.042, 0.9656, 0.0986], ["H", "2i", 0.0641, 0.4118, 0.6717], ["H", "2i", 0.0964, 0.8321, 0.6727], ["H", "2i", 0.0734, 0.9135, 0.3074], ["H", "2i", 0.135, 0.1751, 0.067], ["H", "2i", 0.1204, 0.2113, 0.5475], ["H", "2i", 0.1707, 0.8309, 0.5807], ["H", "2i", 0.2003, 0.472, 0.376], ["H", "2i", 0.1996, 0.1313, 0.4303], ["H", "2i", 0.2635, 0.8435, 1.0049], ["H", "2i", 0.2843, 0.2884, 0.2507], ["H", "2i", 0.3451, 0.0479, 0.968], ["H", "2i", 0.3362, 0.4723, 0.0443], ["H", "2i", 0.3251, 0.2949, 0.8552], ["H", "2i", 0.3679, 0.6751, 0.8009], ["H", "2i", 0.3696, 0.0784, 0.7312], ["O", "2i", 0.0699, 0.8677, 0.6129], ["O", "2i", 0.0904, 0.8203, 0.7888], ["O", "2i", 0.2765, 0.7359, 0.4944], ["O", "2i", 0.375, 0.743, 0.8666], ["N", "2i", 0.0982, 0.6835, 0.1805], ["N", "2i", 0.3601, 0.1276, 0.4379], ["N", "2i", 0.3859, 0.5701, 0.714], ["N", "2i", 0.4079, 0.0282, 0.3706]], "relaxed_in": "r²SCAN+rVV10", "starting_structure": "a measured one from the Crystallography Open Database"}, "values": {"mean_charges_e": {"C": 0.39, "H": 0.2, "O": -1.25, "N": -1.07}, "charges_of_unlike_sites_e": {"C1": 0.04, "C2": 0.56, "C3": 0.0, "C4": 1.67, "C5": 0.56, "C6": 0.66, "C7": 0.0, "C8": 0.55, "C9": -0.05, "C10": -0.02, "C11": 0.54, "C12": 1.52, "C13": -0.03, "C14": -0.04, "C15": -0.03, "H1": 0.05, "H2": 0.02, "H3": 0.09, "H4": 0.63, "H5": 0.1, "H6": 0.0, "H7": 0.11, "H8": 0.64, "H9": 0.11, "H10": 0.53, "H11": 0.03, "H12": 0.12, "H13": 0.05, "H14": 0.06, "H15": 0.09, "H16": 0.63, "H17": 0.12, "N1": -1.28, "N2": -0.89, "N3": -1.34, "N4": -0.77}, "mean_basin_volumes_Å3": {"C": 9.2, "H": 5.3, "O": 18.0, "N": 14.2}}, "ground_state": {"method": "r²SCAN+rVV10", "program": "our DFT code", "energy_above_hull_meV_per_atom": 207, "magnetic_order": "none"}, "run_times": {"this_property": ["Our DFT code, r²SCAN+rVV10 single point with Bader charges (80 atoms, 72 k-points): 42 s on 16 vCPUs (AMD EPYC)."]}}